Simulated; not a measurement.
{"formula": "Bi2ZnRhO6", "space_group": "R3", "property": "electric field gradients and quadrupole couplings", "method": {"name": "r²SCAN", "program": "dft", "known_error": "In our tests on 74 crystals, none a known magnet or with a U, 83 quadrupole couplings lay typically 10% from the measured ones, but small ones can be far off, and in four salts with nearly degenerate d orbitals Fe's Mössbauer splittings were mostly 1.6 to 3 times too large."}, "notes": ["The gradients are for atoms at rest. Vzz is the tensor's principal value of largest size. A coupling is the size of eQVzz/h, for the isotope's tabulated quadrupole moment Q (Stone, IAEA, INDC(NDS)-0833, 2021, and for Bi arXiv:2503.19488). A site's number counts its element's sites in the structure's order. The gradients are calculated with harder PAW data than usual, which can change the gradients at elements other than Bi by about a tenth.", "Spin–orbit coupling is left out, which can move the gradients at and beside Bi. In our tests it moved some heavy elements' by next to nothing, and Bi's in Bi₂Se₃ by over half.", "The gradients are those of the magnetic state, whose order, uneven filling of the orbitals or slight distortion can give a site a gradient or an asymmetry that the structure's symmetry forbids. Where it makes a site's atoms differ, the largest is given. An NQR line leaves out the hyperfine field of that order, which would split it.", "The remaining notes are on the crystal's structure and ground state.", "Without a U, r²SCAN can turn an insulating oxide or halide with moments into a metal.", "The magnetic orders were compared without spin–orbit coupling, which is strong on Rh, and can change which is lowest.", "r²SCAN can give a metal moments that are too large, or that the real one lacks, and can choose the wrong order."], "caution": "Some of these results are doubtful; see the notes after them.", "values": {"sites": {"Bi1": {"Vzz_1e21_V_per_m2": -11.8, "asymmetry": 0.0, "Vzz_axis": "along c", "isotope": "209Bi", "quadrupole_coupling_size_MHz": 120, "highest_NQR_line_MHz": 20.0}, "Bi2": {"Vzz_1e21_V_per_m2": -9.14, "asymmetry": 0.0, "Vzz_axis": "along c", "isotope": "209Bi", "quadrupole_coupling_size_MHz": 93.3, "highest_NQR_line_MHz": 15.5}, "Zn": {"Vzz_1e21_V_per_m2": 2.8, "asymmetry": 0.0, "isotope": "67Zn", "quadrupole_coupling_size_MHz": 8.26, "highest_NQR_line_MHz": 2.48}, "Rh": {"Vzz_1e21_V_per_m2": -1.34, "asymmetry": 0.0}, "O1": {"Vzz_1e21_V_per_m2": 5.02, "asymmetry": 0.94, "isotope": "17O", "quadrupole_coupling_size_MHz": 3.11, "highest_NQR_line_MHz": 0.831}, "O2": {"Vzz_1e21_V_per_m2": 5.5, "asymmetry": 0.6, "isotope": "17O", "quadrupole_coupling_size_MHz": 3.41, "highest_NQR_line_MHz": 0.963}}}, "structure": {"cell": {"a": 5.618, "c": 13.812}, "sites": [["Bi", "3a", 0, 0, 0], ["Bi", "3a", 0, 0, 0.4934], ["Zn", "3a", 0, 0, 0.226], ["Rh", "3a", 0, 0, 0.7124], ["O", "9b", 0.0892, 0.3468, 0.7846], ["O", "9b", 0.0943, 0.7313, 0.2872]], "relaxed_in": "r²SCAN", "starting_structure": "a calculated one from the Alexandria database"}, "ground_state": {"method": "r²SCAN", "program": "dft", "energy_above_hull_meV_per_atom": 69, "magnetic_order": "ferromagnetic"}, "notes_on_the_results": {"notes": ["By Löwdin's projections, Bi1's p orbital along the axis of Vzz holds 0.58 electrons, and the two across it 0.54 each on average; Bi2's p orbital along the axis of Vzz holds 0.57 electrons, and the two across it 0.54 each on average. These counts move charge from anions to cations, so they compare only between sites with like neighbours, and to about 0.03 electron. In our tests an imbalance of under 0.2 electron followed the gradient poorly.", "At Zn, Rh, O1 and O2, a coarser mesh of k-points may change the gradient by up to a quarter, or by 0.04 × 10²¹ V/m² where it is small.", "Where the asymmetry is near 1, Vzz's sign and axis say little.", "The remaining notes are on the crystal's structure and ground state.", "The Rh ions lie on a symmetry axis and, by a rough count from the net moment, may have their d level partly filled. Uniform strains that split it led to no clearly lower state, but no run started from a Jahn–Teller distortion that alternates from ion to ion. So r²SCAN could have missed a gap that needs such a distortion, or an order of the orbitals or charges.", "Spin–orbit coupling takes the ground state's density of states at the Fermi level from 0.23 to 0.32 per eV per atom."]}, "run_times": {"this_property": ["r²SCAN single point with electric field gradients, 2 runs (10 atoms, spin-polarised, 800 eV cutoff): 2.2 min (12×12×12 k-mesh) and 4.8 min (15×15×15 k-mesh) on 16 vCPUs (AMD EPYC).", "r²SCAN single point (10 atoms, 1,024 k-points, spin-polarised): 43 s on 16 vCPUs (AMD EPYC).", "Together these used 2.1 vCPU-hours."]}}